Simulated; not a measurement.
{"formula": "Ti5AuSb3", "space_group": "P6_3/mcm", "property": "Mössbauer parameters", "of": {"nucleus": "121Sb"}, "method": {"name": "r²SCAN", "program": "dft", "known_error": "In our tests its isomer shifts missed 16 measured ones by 0.5 mm/s on average, and its quadrupole couplings missed 83 measured ones of various elements, three of them Sb's, by 10% in the median."}, "notes": ["The parameters are for atoms at rest. Velocities are for the γ ray of 37.13 keV. The coupling is eQVzz, for the ground level's tabulated quadrupole moment Q of −543 mb (Stone, IAEA, INDC(NDS)-0833, 2021).", "The isomer shift is against InSb, from the density at the nucleus by a straight line that is fitted to the measured shifts of 16 sites. In our tests that line put InSb itself at +0.47 mm/s, and not at zero. How well it ranks similar crystals hasn't been tested.", "Spin–orbit coupling is left out, which can move the gradients at and beside Au and Sb. In our tests it moved some heavy elements' by next to nothing, and Bi's in Bi₂Se₃ by over half."], "structure": {"cell": {"a": 8.274, "c": 5.567}, "sites": [["Ti", "4d", "1/3", "2/3", 0], ["Ti", "6g", 0.2808, 0, 0.25], ["Au", "2b", 0, 0, 0], ["Sb", "6g", 0.6182, 0, 0.25]], "relaxed_in": "r²SCAN", "starting_structure": "a guess, made by putting other elements into another crystal's structure, and relaxing or resizing it with learned potentials"}, "values": {"sites": {"Sb": {"isomer_shift_mm_per_s": 1.83, "quadrupole_coupling_mm_per_s": -1.77, "Vzz_1e21_V_per_m2": 4.04, "asymmetry": 0.06, "Vzz_axis": "along c"}}}, "ground_state": {"method": "r²SCAN", "program": "dft", "energy_above_hull_meV_per_atom": 0, "magnetic_order": "none"}, "notes_on_the_results": {"notes": ["By Löwdin's projections, Sb's valence shell holds 1.55 s and 3.84 p electrons, of which the p orbital along the axis of Vzz holds 1.25 electrons, and the two across it 1.30 each on average. These counts move charge from anions to cations, so they compare only between sites with like neighbours, and to about 0.03 electron. In our tests an imbalance of under 0.2 electron followed the gradient poorly. In a few test crystals an s electron was worth about −19 mm/s of shift, and a p electron +1."]}, "run_times": {"this_property": ["r²SCAN single point with electric field gradients (18 atoms, 768 k-points): 23 s on 16 vCPUs (AMD EPYC).", "r²SCAN single point with electric field gradients (18 atoms, 324 k-points): 59 s on 4 vCPUs (Intel Xeon).", "r²SCAN single point (18 atoms, 324 k-points): 75 s on 4 vCPUs (Intel Xeon).", "Together these used 15 vCPU-minutes."]}}